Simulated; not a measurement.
{"formula": "Rb2CuFe(CN)6", "space_group": "I4/mmm", "property": "band gap", "method": {"name": "HSE06, without phonons or spin–orbit coupling", "program": "dft", "known_error": "In our tests on 44 magnetic insulators of 3d metals, HSE06 missed the measured gap, mostly an edge of absorption, by 0.7 eV on average, and was usually too wide."}, "notes": ["The least direct gap is taken within one spin.", "If this gap lies between the filled and the empty d levels of Fe, HSE06 may overstate it, since in pyrite it sets such levels over 1 eV farther apart than GW does (Zhang and Jiang, 2021, Front. Chem. 9, 747972).", "Excitations within a partly filled d shell can absorb light far below this gap.", "Coordinates of k are in the reciprocal axes of the conventional cell.", "The remaining notes are on the crystal's structure and ground state.", "r²SCAN can choose the wrong magnetic order, or give one to a crystal that really has none."], "caution": "The crystal's structure or ground state is in some doubt; see the notes after the results.", "values": {"band_gap_eV": 3.65, "gap_type": "indirect, but nearly direct", "valence_top_at": "zone-boundary point k = (0.5, 0.5, 0)", "conduction_bottom_at": "Γ", "least_direct_gap_eV": 3.68, "least_direct_gap_at": "zone-boundary point k = (0, 0, 1)", "sizes_of_the_largest_moments_within_atomic_spheres_μB": {"Cu": 0.79}}, "structure": {"cell": {"a": 7.061, "c": 10.985}, "sites": [["Rb", "4d", 0, 0.5, 0.25], ["Cu", "2a", 0, 0, 0], ["Fe", "2b", 0, 0, 0.5], ["C", "4e", 0, 0, 0.3286], ["C", "8h", 0.3128, 0.3128, 0], ["N", "4e", 0, 0, 0.2221], ["N", "8h", 0.1961, 0.1961, 0]], "relaxed_in": "r²SCAN", "starting_structure": "a calculated one from the Materials Project"}, "ground_state": {"method": "r²SCAN", "program": "dft", "energy_above_hull_meV_per_atom": 141, "band_gap_eV": 1.38, "magnetic_order": "ferromagnetic", "kind_of_order_is_decided_in_this_method": false}, "notes_on_the_results": {"notes": ["Both edges belong to the minority spin.", "The remaining notes are on the crystal's structure and ground state.", "The crystal's relaxation began in space group Fm-3m with 16 atoms in the primitive cell, and didn't keep that symmetry.", "The magnetic order is undecided, since the lowest states are too close to rank with confidence."]}, "run_times": {"this_property": ["HSE06 single point with band energies (16 atoms, 3×3×3 k-mesh, bands at 6 k-points, spin-polarised): 51 s on 16 vCPUs (AMD EPYC)."]}}